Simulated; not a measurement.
{"series": "on bare β-Ga₂O₃(010): HY dissociates at a bond to H", "what_changes": "the molecule HY", "about": "These values are gathered from the members' own records, and the series may have further members that aren't given here. A pair of members is compared in the methods that have both. The methods disagree on it if two put it in opposite orders, each by more than any stated margin, and it's otherwise too close to tell if one is within that margin. Signs are counted likewise. A percentage is null where the mean size is within the margin. Agreement between methods doesn't show that they're right.", "quantities": [{"quantity": "the barrier from the lowest earlier minimum on the surface to the saddle, in eV", "methods_and_checks": ["Plane-wave PAW DFT on slabs in the DFT code, with no zero-point terms. A learned potential proposed the structures, r²SCAN+rVV10 converged them, and any other method is a single point on those. This sort of step missed our check against measurements. Against 2 measured activation energies of water's and methanol's sticking on Si(001), with zero-point terms added, r²SCAN+rVV10 was off by 0.45 eV on average (123% of their mean size), and too low in each. On the same structures the error was 0.27 eV (74%) in HSE06-D3(BJ), 0.33 eV (92%) in rev-vdW-DF2, 0.15 eV (40%) in RPBE. An apparent activation energy of sticking is only a rough measure of the saddle's energy from the gas. No precursor was checked. RPBE has no dispersion term, so can put a state that dispersion binds, as it does a large adsorbed molecule, far too high. The methods' agreement is therefore also counted without it."], "members": [{"member": "H₂", "note": "Its own record lists a doubt. ", "r²SCAN+rVV10": 0.05, "HSE06-D3(BJ)": 0.06, "rev-vdW-DF2": 0.06, "RPBE": 0.1, "ωB97M-V": 0.14}, {"member": "H₂O", "note": "A path with no barrier was found."}, {"member": "NH₃", "r²SCAN+rVV10": 0.73, "HSE06-D3(BJ)": 0.71, "rev-vdW-DF2": 0.74, "RPBE": 0.75, "ωB97M-V": 0.69}], "agreement": {"margin": 0.03, "all methods but RPBE": {"on_each_member's_sign": {"agree": 2, "disagree": 0}, "on_each_pair's_order": {"agree": 1, "disagree": 0}}, "all methods": {"on_each_member's_sign": {"agree": 2, "disagree": 0}, "on_each_pair's_order": {"agree": 1, "disagree": 0}}, "HSE06-D3(BJ) against r²SCAN+rVV10": {"on_each_member's_sign": {"agree": 2, "disagree": 0}, "on_each_pair's_order": {"agree": 1, "disagree": 0}, "mean_difference": -0.005, "mean_absolute_difference_as_percent_of_the_mean_size": 3.8, "mean_absolute_difference_in_changes_between_members_as_percent_of_their_mean_size": 4.4}, "rev-vdW-DF2 against r²SCAN+rVV10": {"on_each_member's_sign": {"agree": 2, "disagree": 0}, "on_each_pair's_order": {"agree": 1, "disagree": 0}, "mean_difference": 0.01, "mean_absolute_difference_as_percent_of_the_mean_size": 2.6, "mean_absolute_difference_in_changes_between_members_as_percent_of_their_mean_size": 0.0}, "ωB97M-V against r²SCAN+rVV10": {"on_each_member's_sign": {"agree": 2, "disagree": 0}, "on_each_pair's_order": {"agree": 1, "disagree": 0}, "mean_difference": 0.025, "mean_absolute_difference_as_percent_of_the_mean_size": 16.7, "mean_absolute_difference_in_changes_between_members_as_percent_of_their_mean_size": 19.1}, "RPBE against r²SCAN+rVV10": {"on_each_member's_sign": {"agree": 2, "disagree": 0}, "on_each_pair's_order": {"agree": 1, "disagree": 0}, "mean_difference": 0.035, "mean_absolute_difference_as_percent_of_the_mean_size": 9.0, "mean_absolute_difference_in_changes_between_members_as_percent_of_their_mean_size": 4.4}}}, {"quantity": "the largest rise on the whole way from the reactants to the products, any desorption included, in eV", "methods_and_checks": ["Plane-wave PAW DFT on slabs in the DFT code, with no zero-point terms. A learned potential proposed the structures, r²SCAN+rVV10 converged them, and any other method is a single point on those. This sort of step missed our check against measurements. Against 2 measured activation energies of water's and methanol's sticking on Si(001), with zero-point terms added, r²SCAN+rVV10 was off by 0.45 eV on average (123% of their mean size), and too low in each. On the same structures the error was 0.27 eV (74%) in HSE06-D3(BJ), 0.33 eV (92%) in rev-vdW-DF2, 0.15 eV (40%) in RPBE. An apparent activation energy of sticking is only a rough measure of the saddle's energy from the gas. No precursor was checked. RPBE has no dispersion term, so can put a state that dispersion binds, as it does a large adsorbed molecule, far too high. The methods' agreement is therefore also counted without it."], "members": [{"member": "H₂", "note": "Its own record lists a doubt. ", "r²SCAN+rVV10": 0.05, "HSE06-D3(BJ)": 0.06, "rev-vdW-DF2": 0.06, "RPBE": 0.1, "ωB97M-V": 0.14}, {"member": "H₂O", "note": "A path with no barrier was found. The rise from the adsorbed complex is unknown."}, {"member": "NH₃", "r²SCAN+rVV10": 0.73, "HSE06-D3(BJ)": 0.71, "rev-vdW-DF2": 0.74, "RPBE": 0.75, "ωB97M-V": 0.69}], "agreement": {"margin": 0.03, "all methods but RPBE": {"on_each_member's_sign": {"agree": 2, "disagree": 0}, "on_each_pair's_order": {"agree": 1, "disagree": 0}}, "all methods": {"on_each_member's_sign": {"agree": 2, "disagree": 0}, "on_each_pair's_order": {"agree": 1, "disagree": 0}}, "HSE06-D3(BJ) against r²SCAN+rVV10": {"on_each_member's_sign": {"agree": 2, "disagree": 0}, "on_each_pair's_order": {"agree": 1, "disagree": 0}, "mean_difference": -0.005, "mean_absolute_difference_as_percent_of_the_mean_size": 3.8, "mean_absolute_difference_in_changes_between_members_as_percent_of_their_mean_size": 4.4}, "rev-vdW-DF2 against r²SCAN+rVV10": {"on_each_member's_sign": {"agree": 2, "disagree": 0}, "on_each_pair's_order": {"agree": 1, "disagree": 0}, "mean_difference": 0.01, "mean_absolute_difference_as_percent_of_the_mean_size": 2.6, "mean_absolute_difference_in_changes_between_members_as_percent_of_their_mean_size": 0.0}, "ωB97M-V against r²SCAN+rVV10": {"on_each_member's_sign": {"agree": 2, "disagree": 0}, "on_each_pair's_order": {"agree": 1, "disagree": 0}, "mean_difference": 0.025, "mean_absolute_difference_as_percent_of_the_mean_size": 16.7, "mean_absolute_difference_in_changes_between_members_as_percent_of_their_mean_size": 19.1}, "RPBE against r²SCAN+rVV10": {"on_each_member's_sign": {"agree": 2, "disagree": 0}, "on_each_pair's_order": {"agree": 1, "disagree": 0}, "mean_difference": 0.035, "mean_absolute_difference_as_percent_of_the_mean_size": 9.0, "mean_absolute_difference_in_changes_between_members_as_percent_of_their_mean_size": 4.4}}}, {"quantity": "the saddle's energy from the gas, in eV", "methods_and_checks": ["Plane-wave PAW DFT on slabs in the DFT code, with no zero-point terms. A learned potential proposed the structures, r²SCAN+rVV10 converged them, and any other method is a single point on those. This sort of step missed our check against measurements. Against 2 measured activation energies of water's and methanol's sticking on Si(001), with zero-point terms added, r²SCAN+rVV10 was off by 0.45 eV on average (123% of their mean size), and too low in each. On the same structures the error was 0.27 eV (74%) in HSE06-D3(BJ), 0.33 eV (92%) in rev-vdW-DF2, 0.15 eV (40%) in RPBE. An apparent activation energy of sticking is only a rough measure of the saddle's energy from the gas. No precursor was checked. RPBE has no dispersion term, so can put a state that dispersion binds, as it does a large adsorbed molecule, far too high. The methods' agreement is therefore also counted without it."], "members": [{"member": "H₂", "note": "Its own record lists a doubt. ", "r²SCAN+rVV10": -0.21, "HSE06-D3(BJ)": -0.2, "rev-vdW-DF2": -0.12, "RPBE": 0.13, "ωB97M-V": -0.1}, {"member": "H₂O", "note": "A path with no barrier was found."}, {"member": "NH₃", "r²SCAN+rVV10": -1.28, "HSE06-D3(BJ)": -1.25, "rev-vdW-DF2": -1.08, "RPBE": -0.55, "ωB97M-V": -1.27}], "agreement": {"margin": 0.03, "all methods but RPBE": {"on_each_member's_sign": {"agree": 2, "disagree": 0}, "on_each_pair's_order": {"agree": 1, "disagree": 0}}, "all methods": {"on_each_member's_sign": {"agree": 1, "disagree": 1}, "on_each_pair's_order": {"agree": 1, "disagree": 0}}, "HSE06-D3(BJ) against r²SCAN+rVV10": {"on_each_member's_sign": {"agree": 2, "disagree": 0}, "on_each_pair's_order": {"agree": 1, "disagree": 0}, "mean_difference": 0.02, "mean_absolute_difference_as_percent_of_the_mean_size": 2.7, "mean_absolute_difference_in_changes_between_members_as_percent_of_their_mean_size": 1.9}, "rev-vdW-DF2 against r²SCAN+rVV10": {"on_each_member's_sign": {"agree": 2, "disagree": 0}, "on_each_pair's_order": {"agree": 1, "disagree": 0}, "mean_difference": 0.145, "mean_absolute_difference_as_percent_of_the_mean_size": 19.5, "mean_absolute_difference_in_changes_between_members_as_percent_of_their_mean_size": 10.3}, "ωB97M-V against r²SCAN+rVV10": {"on_each_member's_sign": {"agree": 2, "disagree": 0}, "on_each_pair's_order": {"agree": 1, "disagree": 0}, "mean_difference": 0.06, "mean_absolute_difference_as_percent_of_the_mean_size": 8.1, "mean_absolute_difference_in_changes_between_members_as_percent_of_their_mean_size": 9.3}, "RPBE against r²SCAN+rVV10": {"on_each_member's_sign": {"agree": 1, "disagree": 1}, "on_each_pair's_order": {"agree": 1, "disagree": 0}, "mean_difference": 0.535, "mean_absolute_difference_as_percent_of_the_mean_size": 71.8, "mean_absolute_difference_in_changes_between_members_as_percent_of_their_mean_size": 36.4}}}, {"quantity": "the adsorption energy, in eV", "methods_and_checks": ["Plane-wave PAW DFT on slabs in the DFT code, with no zero-point terms. A learned potential proposed the structures, r²SCAN+rVV10 converged them, and any other method is a single point on those. This sort of step missed our check against measurements. Against 2 measured activation energies of water's and methanol's sticking on Si(001), with zero-point terms added, r²SCAN+rVV10 was off by 0.45 eV on average (123% of their mean size), and too low in each. On the same structures the error was 0.27 eV (74%) in HSE06-D3(BJ), 0.33 eV (92%) in rev-vdW-DF2, 0.15 eV (40%) in RPBE. An apparent activation energy of sticking is only a rough measure of the saddle's energy from the gas. No precursor was checked. RPBE has no dispersion term, so can put a state that dispersion binds, as it does a large adsorbed molecule, far too high. The methods' agreement is therefore also counted without it."], "members": [{"member": "H₂", "note": "Its own record lists a doubt. ", "r²SCAN+rVV10": -0.26, "HSE06-D3(BJ)": -0.25, "rev-vdW-DF2": -0.18, "RPBE": 0.03, "ωB97M-V": -0.24}, {"member": "H₂O", "r²SCAN+rVV10": -1.75, "HSE06-D3(BJ)": -1.65, "rev-vdW-DF2": -1.53, "RPBE": -1.03, "ωB97M-V": -1.65}, {"member": "NH₃", "r²SCAN+rVV10": -2.01, "HSE06-D3(BJ)": -1.95, "rev-vdW-DF2": -1.82, "RPBE": -1.31, "ωB97M-V": -1.96}], "agreement": {"margin": 0.03, "all methods but RPBE": {"on_each_member's_sign": {"agree": 3, "disagree": 0}, "on_each_pair's_order": {"agree": 3, "disagree": 0}}, "all methods": {"on_each_member's_sign": {"agree": 2, "disagree": 0, "too_close_to_tell": 1}, "on_each_pair's_order": {"agree": 3, "disagree": 0}}, "HSE06-D3(BJ) against r²SCAN+rVV10": {"on_each_member's_sign": {"agree": 3, "disagree": 0}, "on_each_pair's_order": {"agree": 3, "disagree": 0}, "mean_difference": 0.0567, "mean_absolute_difference_as_percent_of_the_mean_size": 4.2, "mean_absolute_difference_in_changes_between_members_as_percent_of_their_mean_size": 5.1}, "rev-vdW-DF2 against r²SCAN+rVV10": {"on_each_member's_sign": {"agree": 3, "disagree": 0}, "on_each_pair's_order": {"agree": 3, "disagree": 0}, "mean_difference": 0.163, "mean_absolute_difference_as_percent_of_the_mean_size": 12.2, "mean_absolute_difference_in_changes_between_members_as_percent_of_their_mean_size": 8.0}, "ωB97M-V against r²SCAN+rVV10": {"on_each_member's_sign": {"agree": 3, "disagree": 0}, "on_each_pair's_order": {"agree": 3, "disagree": 0}, "mean_difference": 0.0567, "mean_absolute_difference_as_percent_of_the_mean_size": 4.2, "mean_absolute_difference_in_changes_between_members_as_percent_of_their_mean_size": 4.6}, "RPBE against r²SCAN+rVV10": {"on_each_member's_sign": {"agree": 2, "disagree": 0, "too_close_to_tell": 1}, "on_each_pair's_order": {"agree": 3, "disagree": 0}, "mean_difference": 0.57, "mean_absolute_difference_as_percent_of_the_mean_size": 42.5, "mean_absolute_difference_in_changes_between_members_as_percent_of_their_mean_size": 24.6}}}, {"quantity": "the reaction energy, in eV", "methods_and_checks": ["Plane-wave PAW DFT on slabs in the DFT code, with no zero-point terms. A learned potential proposed the structures, r²SCAN+rVV10 converged them, and any other method is a single point on those. This sort of step missed our check against measurements. Against 2 measured activation energies of water's and methanol's sticking on Si(001), with zero-point terms added, r²SCAN+rVV10 was off by 0.45 eV on average (123% of their mean size), and too low in each. On the same structures the error was 0.27 eV (74%) in HSE06-D3(BJ), 0.33 eV (92%) in rev-vdW-DF2, 0.15 eV (40%) in RPBE. An apparent activation energy of sticking is only a rough measure of the saddle's energy from the gas. No precursor was checked. RPBE has no dispersion term, so can put a state that dispersion binds, as it does a large adsorbed molecule, far too high. The methods' agreement is therefore also counted without it."], "members": [{"member": "H₂", "note": "Its own record lists a doubt. ", "r²SCAN+rVV10": -1.58, "HSE06-D3(BJ)": -1.64, "rev-vdW-DF2": -1.41, "RPBE": -1.17, "ωB97M-V": -1.66}, {"member": "H₂O", "r²SCAN+rVV10": -2.69, "HSE06-D3(BJ)": -2.6, "rev-vdW-DF2": -2.35, "RPBE": -1.87, "ωB97M-V": -2.7}, {"member": "NH₃", "r²SCAN+rVV10": -2.86, "HSE06-D3(BJ)": -2.85, "rev-vdW-DF2": -2.55, "RPBE": -2.02, "ωB97M-V": -2.9}], "agreement": {"margin": 0.03, "all methods but RPBE": {"on_each_member's_sign": {"agree": 3, "disagree": 0}, "on_each_pair's_order": {"agree": 3, "disagree": 0}}, "all methods": {"on_each_member's_sign": {"agree": 3, "disagree": 0}, "on_each_pair's_order": {"agree": 3, "disagree": 0}}, "HSE06-D3(BJ) against r²SCAN+rVV10": {"on_each_member's_sign": {"agree": 3, "disagree": 0}, "on_each_pair's_order": {"agree": 3, "disagree": 0}, "mean_difference": 0.0133, "mean_absolute_difference_as_percent_of_the_mean_size": 2.2, "mean_absolute_difference_in_changes_between_members_as_percent_of_their_mean_size": 11.7}, "rev-vdW-DF2 against r²SCAN+rVV10": {"on_each_member's_sign": {"agree": 3, "disagree": 0}, "on_each_pair's_order": {"agree": 3, "disagree": 0}, "mean_difference": 0.273, "mean_absolute_difference_as_percent_of_the_mean_size": 11.5, "mean_absolute_difference_in_changes_between_members_as_percent_of_their_mean_size": 13.3}, "ωB97M-V against r²SCAN+rVV10": {"on_each_member's_sign": {"agree": 3, "disagree": 0}, "on_each_pair's_order": {"agree": 3, "disagree": 0}, "mean_difference": -0.0433, "mean_absolute_difference_as_percent_of_the_mean_size": 1.8, "mean_absolute_difference_in_changes_between_members_as_percent_of_their_mean_size": 5.5}, "RPBE against r²SCAN+rVV10": {"on_each_member's_sign": {"agree": 3, "disagree": 0}, "on_each_pair's_order": {"agree": 3, "disagree": 0}, "mean_difference": 0.69, "mean_absolute_difference_as_percent_of_the_mean_size": 29.0, "mean_absolute_difference_in_changes_between_members_as_percent_of_their_mean_size": 33.6}}}]}